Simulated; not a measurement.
{"formula": "Ti2Pd2InBi", "space_group": "I-42d", "property": "relaxed structure and formation energy", "method": {"name": "r²SCAN", "program": "dft", "known_error": "On alloys and other crystals with few anions or none in our tests, it missed measured formation enthalpies by 0.05 eV per atom and volumes by 1.5% on average. Its competing phases and elements may have used any of our builds. Put on one zero, their energies agreed within 0.13 meV per atom in nine of ten, but about one magnetic run in fifty ended in another state."}, "notes": ["A learned potential took the relaxation's first steps, and DFT finished it. No distortion of lower symmetry was looked for, except any that an order of spins or orbitals brings, so the crystal may be unstable against one.", "The values with spin–orbit coupling rest on a further run, with no atom moved. All the others leave it out. In our tests on four compounds of Pb, formation energies lay 0.12 eV per atom below measured enthalpies on average without the coupling, and 0.03 below with it.", "The hull is built from a list of measured and predicted phases of these elements, in the same method. Most of those were relaxed by a learned potential and then loosely by DFT, which in a few left the potential's cell as it was.", "In our tests the cohesive energies of 22 transition metals missed by 0.4 eV per atom on average, and a compound carries its elements' errors in proportion.", "Without spin–orbit coupling, which lowers free atoms of Tl, Pb, Bi and Po, the cohesive energy is too high.", "Our list of phases has no other structure of this formula, so none was compared.", "Without spin–orbit coupling, the gap in r²SCAN of a compound of Pb, Bi or Po can be far wider than the real one, as it is in PbTe and Bi₂Te₃."], "caution": "Some of these results are doubtful; see the notes after them.", "structure": {"cell": {"a": 6.236, "c": 12.52}, "sites": [["Ti", "8c", 0, 0, 0.2439], ["Pd", "8d", 0.2456, 0.25, 0.125], ["In", "4a", 0, 0, 0], ["Bi", "4b", 0, 0, 0.5]], "relaxed_in": "r²SCAN", "before_relaxation": {"source": "a calculated one from the Open Quantum Materials Database", "space_group": "I-42d", "cell": {"a": 6.252, "c": 12.543}, "sites": [["Ti", "8c", 0, 0, 0.2446], ["Pd", "8d", 0.2461, 0.25, 0.125], ["In", "4a", 0, 0, 0], ["Bi", "4b", 0, 0, 0.5]]}}, "values": {"formation_energy_eV_per_atom": -0.461, "energy_above_hull_meV_per_atom": 31, "cohesive_energy_eV_per_atom": 4.17, "band_gap_eV": 0.48, "gap_is_direct": true, "least_direct_gap_eV": 0.48, "density_g_per_cm3": 8.63, "volume_Å3_per_atom": 20.29, "magnetic_order": "none", "formation_energy_with_spin_orbit_eV_per_atom": -0.439, "band_gap_with_spin_orbit_eV": 0.46, "least_direct_gap_with_spin_orbit_eV": 0.46, "dimensions_of_bonding": 3, "is_polar": false, "nearest_neighbours_Å": {"Ti–Pd": 2.64, "Pd–In": 2.69, "Pd–Bi": 2.72}, "neighbours": {"Ti": "4 Pd (2 at 2.64 and 2 at 2.76 Å), 3 In (1 at 3.05 and 2 at 3.12 Å) and 3 Bi (2 at 3.12 and 1 at 3.21 Å)", "Pd": "4 Ti (2 at 2.64 and 2 at 2.76 Å), 2 In at 2.69 Å and 2 Bi at 2.72 Å", "In": "4 Pd at 2.69 Å and 6 Ti (2 at 3.05 and 4 at 3.12 Å)", "Bi": "4 Pd at 2.72 Å and 6 Ti (4 at 3.12 and 2 at 3.21 Å)"}, "lowest_mixture_of_other_formulas": [{"formula": "Pd2TiIn", "space_group": "Fm-3m", "share_of_atoms": 0.667, "formation_energy_eV_per_atom": -0.619, "structure_is_from": "the Materials Project"}, {"formula": "Ti8Bi9", "space_group": "P4/nmm", "share_of_atoms": 0.218, "formation_energy_eV_per_atom": -0.227, "structure_is_from": "the Materials Project"}, {"formula": "Ti5Bi4", "space_group": "I4/m", "share_of_atoms": 0.115, "formation_energy_eV_per_atom": -0.259, "structure_is_from": "Alexandria"}], "energy_above_that_mixture_meV_per_atom": 31}, "notes_on_the_results": {"notes": ["With a gap as narrow as this crystal's, r²SCAN can put the wrong valley lowest, as it does in Ge.", "The formation energy is relative to ω-Ti (lower in r²SCAN than its usual form), fcc Pd (ferromagnetic in r²SCAN, unlike the real metal; the moments lower that metal by about 10 meV per Pd atom), tetragonal In and rhombohedral Bi.", "No moments survive from a start with parallel spins.", "The band gap is direct, at Γ.", "Spin–orbit coupling changes the gap by at most a third, and on average narrows the direct gaps by under a third of the least one, so the bands are taken not to be inverted by it."]}, "run_times": {"relaxation_and_ground_state": ["The learned potential PET-MAD, first guess at the structure, which DFT may not use (12 atoms): 9 s on 4 vCPUs (AMD EPYC).", "r²SCAN single point, 4 runs (12 atoms): from 11 s (147 k-points) to 18 s (6×6×6 k-mesh) on 4 vCPUs (AMD EPYC), summing to 52 s.", "r²SCAN relaxation (12 atoms, 75 k-points, 5 steps): 20 s on 4 vCPUs (AMD EPYC).", "r²SCAN single point with band energies, 2 runs (12 atoms, 5×5×5 k-mesh): 15 s (bands at 6 k-points) and 29 s (bands at 61 k-points) on 4 vCPUs (AMD EPYC).", "r²SCAN+SOC single point with band energies, 2 runs (12 atoms, 75 k-points): 18 s (with a search for the band edges over many further k-points) and 21 s (bands at 10 k-points) on 16 vCPUs (AMD EPYC).", "Together these used 19 vCPU-minutes."]}}